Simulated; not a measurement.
{"formula": "HgCd3Te4", "space_group": "P-4m2", "property": "Seebeck coefficient against doping and temperature", "of": {"carriers": "electrons"}, "method": {"name": "Boltzmann equation at a constant relaxation time, on r²SCAN's bands with spin–orbit coupling and without rVV10", "program": "The DFT code and BoltzTraP2 26.3.1", "known_error": "In our tests on 18 doped crystals with gaps under 1 eV in r²SCAN, it missed 76 measured coefficients by 24 μV/K in the median, and nine in ten by under 100. Our checks add no k-points between the lines that a note describes, so a value can occasionally be off by several times what they show, above all where many bands cross near an edge, as in a supercell."}, "notes": ["Each mass is that of one parabolic band with as many electrons and the same conductivity or Seebeck coefficient. Those are of the electrons alone, and count the undoped crystal's own among them.", "The values without an axis are for grains of all orientations side by side.", "While one sign of carrier conducts, the coefficient depends on how the relaxation time changes with energy, and not on its length. The second set of values has scattering in proportion to the density of states, which in doped crystals missed measurements by more, nearly always falling short, and sometimes had the wrong sign.", "The highest power factor is sought among the dopings of 10¹⁷ to 10²¹ per cm³ that give the coefficient the carriers' own sign, and leave the Fermi level within 0.5 eV of the gap.", "Doping only moves the Fermi level in the static crystal's bands, which is crude at 10²¹ per cm³. Phonon drag and polarons are left out, and whether the crystal can be so doped or so heated isn't calculated.", "The remaining notes are on the crystal's structure and ground state.", "The ground state's two gaps alone don't show whether spin–orbit coupling has inverted the bands.", "Without spin–orbit coupling, a narrow gap in r²SCAN+rVV10 of a compound of Sb, Te, Hg or Tl can be too wide as well as too narrow.", "With spin–orbit coupling a gap in r²SCAN+rVV10 is usually too narrow, unless the bands are inverted, so it needn't be nearer the real one than the gap without."], "caution": "Some of these results are doubtful; see the notes after them.", "values": {"net_doping_per_cm3": [1e+18, 1e+19, 1e+20, 1e+21], "seebeck_coefficient_microvolt_per_K": {"300 K": [-149, -49, null, null], "600 K": [-237, -96, null, null], "900 K": [-246, -138, null, null]}, "seebeck_coefficient_with_scattering_by_density_of_states_microvolt_per_K": {"300 K": [-95, -12, null, null], "600 K": [-169, -33, null, null], "900 K": [-200, -61, null, null]}, "seebeck_coefficient_by_axis_microvolt_per_K": {"a": {"300 K": [-148, -49, null, null], "600 K": [-237, -96, null, null], "900 K": [-244, -139, null, null]}, "c": {"300 K": [-149, -48, null, null], "600 K": [-237, -95, null, null], "900 K": [-248, -137, null, null]}}, "conductivity_over_relaxation_time_1e18_per_ohm_m_s": {"300 K": [0.4, 2.8, null, null], "600 K": [0.34, 2.6, null, null], "900 K": [0.39, 2.4, null, null]}, "conductivity_over_relaxation_time_by_axis_1e18_per_ohm_m_s": {"a": {"300 K": [0.4, 2.8, null, null], "600 K": [0.34, 2.6, null, null], "900 K": [0.39, 2.4, null, null]}, "c": {"300 K": [0.39, 2.7, null, null], "600 K": [0.33, 2.5, null, null], "900 K": [0.38, 2.3, null, null]}}, "undoped_seebeck_coefficient_microvolt_per_K": {"300 K": -642, "600 K": -312, "900 K": -207}, "undoped_seebeck_coefficient_with_scattering_by_density_of_states_microvolt_per_K": {"300 K": -804, "600 K": -390, "900 K": -254}, "undoped_seebeck_coefficient_by_axis_microvolt_per_K": {"a": {"300 K": -641, "600 K": -310, "900 K": -202}, "c": {"300 K": -643, "600 K": -317, "900 K": -218}}, "undoped_conductivity_over_relaxation_time_1e18_per_ohm_m_s": {"300 K": 8.5e-05, "600 K": 0.026, "900 K": 0.22}, "undoped_conductivity_over_relaxation_time_by_axis_1e18_per_ohm_m_s": {"a": {"300 K": 8.6e-05, "600 K": 0.027, "900 K": 0.22}, "c": {"300 K": 8.4e-05, "600 K": 0.026, "900 K": 0.21}}, "undoped_carriers_of_each_sign_per_cm3": {"300 K": 180000000000000.0, "600 K": 6.5e+16, "900 K": 6.5e+17}, "fermi_level_above_the_conduction_band_bottom_eV": {"300 K": [0.05, 0.22, null, null], "600 K": [0.0, 0.2, null, null], "900 K": [-0.04, 0.17, null, null]}, "conductivity_mass_in_electron_masses": {"300 K": [0.071, 0.1, null, null], "600 K": [0.083, 0.11, null, null], "900 K": [0.098, 0.12, null, null]}, "seebeck_mass_in_electron_masses": {"300 K": [0.06, 0.076, null, null], "600 K": [0.066, 0.079, null, null], "900 K": [0.074, 0.085, null, null]}, "highest_power_factor_over_relaxation_time_1e10_W_per_m_K2_s": {"300 K": 0.88, "600 K": 2.5, "900 K": 4.6}, "doping_at_that_power_factor_per_cm3": {"300 K": 1e+18, "600 K": 5e+18, "900 K": 1e+19}, "seebeck_coefficient_at_that_power_factor_microvolt_per_K": {"300 K": -130, "600 K": -132, "900 K": -123}, "gap_of_these_bands_eV": 0.49}, "structure": {"cell": {"a": 4.611, "c": 13.03}, "sites": [["Hg", "1a", 0, 0, 0], ["Cd", "1d", 0, 0, 0.5], ["Cd", "2f", 0.5, 0.5, 0.2501], ["Te", "2g", 0, 0.5, 0.1256], ["Te", "2g", 0, 0.5, 0.625]], "relaxed_in": "r²SCAN+rVV10", "starting_structure": "a calculated one from the Alexandria database"}, "ground_state": {"method": "r²SCAN+rVV10", "program": "dft", "energy_above_hull_meV_per_atom": 3, "magnetic_order": "none"}, "notes_on_the_results": {"notes": ["The undoped crystal's own electrons and holes change the coefficient by 10 μV/K or more up to 10¹⁸ per cm³ at 900 K, and the second set's often at heavier doping and lower temperature too. Those values hang on the gap, and on giving electrons and holes the same relaxation time. r²SCAN usually makes a gap too narrow. HSE06 gives these bands a gap of 0.84 eV.", "The bands have a gap of 0.49 eV, against a gap of 0.74 eV without spin–orbit coupling.", "The sums count the calculated bands' states within 1.2 eV of the band edges, with BoltzTraP2's limit on the Fermi function's argument (fd._FD_XMAX) set to 60. For the second set, our script finds the mean squared velocity at each energy in bins of 0.005 meV, on up to eight randomly shifted k-meshes.", "BoltzTraP2 interpolated the bands from 309 k-points that symmetry leaves distinct, and misses further points near the edges by about 1 meV. The crystal's lattice planes lie up to 13.0 Å apart, so each k-point near a band edge was put on a line of 16 across the zone, at right angles to those planes. As a check, the sums were repeated with lines of half as many, and with a Fourier series that is smoother from one line to the next, each time with other random shifts. That changes the given tables of Seebeck coefficients and conductivities by 1% or less, with a coefficient's size taken as at least 86 μV/K and at most 500.", "The undoped values hang on the gap, and the coefficient above all on the assumption that electrons and holes have the same relaxation time. At 300 and 600 K they hold only for a perfect crystal, since a real one's defects can outnumber so few carriers.", "A null Seebeck coefficient at one doping is where the Fermi level would lie over 0.5 eV beyond the gap, which wasn't calculated."]}, "run_times": {"this_property": ["r²SCAN single point, 2 runs (8 atoms): 8 s (32 k-points) and 12 s (128 k-points) on 4 vCPUs (AMD EPYC).", "r²SCAN single point with band energies, 2 runs (8 atoms, 100 k-points): 11 s (bands at 3 k-points) and 29 s (bands at 63 k-points) on 4 vCPUs (AMD EPYC).", "r²SCAN+SOC single point with band energies, 5 runs (8 atoms, 100 k-points): from 20 s (bands at 24 k-points) to 3.1 min (bands at 218 k-points) on 16 vCPUs, summing to 4.8 min.", "BoltzTraP2, band interpolation and Boltzmann transport, 3 runs (8 atoms, 10 bands): from 10 s to 15 s (both of those: 309 irreducible k-points) on 4 vCPUs (AMD EPYC), summing to 38 s.", "Together these used 84 vCPU-minutes."]}}